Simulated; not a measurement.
{"formula": "KGaF4", "space_group": "Cmcm", "property": "electric field gradients and quadrupole couplings", "method": {"name": "r²SCAN", "program": "dft", "known_error": "In our tests on 74 crystals, 83 quadrupole couplings of various elements lay typically 10% from the measured ones, and within 25% four times in five, though small ones can be far off."}, "notes": ["The gradients are for atoms at rest. Vzz is the tensor's principal value of largest size. A coupling is the size of eQVzz/h, for the isotope's tabulated quadrupole moment Q (Stone, IAEA, INDC(NDS)-0833, 2021). A site's number counts its element's sites in the structure's order.", "The remaining notes are on the crystal's structure and ground state.", "The gap of a halide in r²SCAN is typically 25 to 35% too narrow, by our tests."], "structure": {"cell": {"a": 3.873, "b": 12.07, "c": 7.532}, "sites": [["K", "4c", 0, 0.2718, 0.25], ["Ga", "4a", 0, 0, 0], ["F", "4b", 0, 0.5, 0], ["F", "4c", 0, 0.0368, 0.25], ["F", "8f", 0, 0.1485, 0.548]], "relaxed_in": "r²SCAN", "starting_structure": "a calculated one from the Open Quantum Materials Database"}, "values": {"sites": {"K": {"Vzz_1e21_V_per_m2": -1.7, "asymmetry": 0.57, "isotope": "39K", "quadrupole_coupling_size_MHz": 2.48, "highest_NQR_line_MHz": 1.31}, "Ga": {"Vzz_1e21_V_per_m2": -8.76, "asymmetry": 0.04, "Vzz_axis": "towards a neighbouring F", "isotope": "69Ga", "quadrupole_coupling_size_MHz": 36.2, "highest_NQR_line_MHz": 18.1}, "F1": {"Vzz_1e21_V_per_m2": 14.5, "asymmetry": 0.07}, "F2": {"Vzz_1e21_V_per_m2": 13.0, "asymmetry": 0.14}, "F3": {"Vzz_1e21_V_per_m2": 10.5, "asymmetry": 0.01}}}, "ground_state": {"method": "r²SCAN", "program": "dft", "energy_above_hull_meV_per_atom": 0, "magnetic_order": "none"}, "notes_on_the_results": {"notes": ["Among the atoms of Ga, Vzz lies along 2 different directions.", "By Löwdin's projections, Ga's p orbital along the axis of Vzz holds 0.38 electrons, and the two across it 0.36 each on average. These counts move charge from anions to cations, so they compare only between sites with like neighbours, and to about 0.03 electron. In our tests an imbalance of under 0.2 electron followed the gradient poorly."]}, "run_times": {"this_property": ["r²SCAN single point with electric field gradients (12 atoms, 240 k-points): 18 s on 4 vCPUs (Intel Xeon).", "r²SCAN single point (12 atoms, 240 k-points): 28 s on 4 vCPUs (Intel Xeon).", "Together these used 3.1 vCPU-minutes."]}}